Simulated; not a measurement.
{"guest": "As", "face": "PtSi(011)", "about": "As in place of Si, from the face inwards. That bears on whether it gathers at the face of a growing film of PtSi, or is buried in it. The face was cut from the crystal with a = 5.66, b = 3.63, c = 5.97 Å, with Si outermost.", "method": "Plane-wave PAW DFT in VASP 6.6.1, with its usual datasets at 450 eV. rev-vdW-DF2 made the structures, from the proposals of the learned potential PET-MAD. RPBE, BEEF-vdW and r²SCAN+rVV10 are single points on those, with all lengths scaled to each one's own lattice. The face is an ideal one, in a small cell with no other defect, and energies are electronic unless they say otherwise. The slab is Pt32Si32, 11.3 Å thick with its lowest 20 atoms held, in a cell of 0.79 nm² by 24.9 Å. Its k-mesh is 3×3 for structures and 4×4 shifted for energies, which are extrapolated from a Gaussian smearing of 0.2 eV, and have a dipole correction. The slab's runs have no spin, and each state was tested for a magnet from one start in rev-vdW-DF2. As the clean slab relaxed, an atom moved by 0.34 Å from the ideal cut. Against rev-vdW-DF2's, lengths are +0.7% in RPBE, +0.5% in BEEF-vdW, -0.5% in r²SCAN+rVV10. The guest is counted from AsH3 less 3/2 H2, in the gas, and the atom that it replaces from solid Si, which needn't be in equilibrium with this compound.", "search": "One Si atom was replaced in each of 4 of its planes. At each site, PET-MAD relaxed 32 starts up to 1.5 Å off the site, and DFT the lowest one or two that stayed within 2.4 Å of it and left the other atoms on theirs. Any structure in which whole planes of the film had slid was set aside, even if lower, since these values are for the unfaulted film. The guest may be lower between the atoms, on top of the face, or where a neighbour has filled the site, none of which is sought here, and nor is any barrier.", "known_errors": ["Our check against measurements, mostly quoted ones, had only lone atoms in pure metals, with no halogen and only two on a lattice site. It added the interstitials' zero-point energies. For the deepest H's energy against the enthalpy of solution in the bulk, in 14 cases (H), rev-vdW-DF2 was off by a mean 0.11 eV (24% of their mean size), and by 21% in the changes between them, which met our mark. The first figure is 42% in RPBE, 52% in BEEF-vdW and 23% in r²SCAN+rVV10. For the face's state against the deepest, beside the enthalpy of segregation, in 15 cases (C, S, Si and H), rev-vdW-DF2 was off by a mean 0.29 eV (23% of their mean size), and by 56% in the changes between them, which missed our mark. The first figure is 25% in RPBE, 25% in BEEF-vdW and 30% in r²SCAN+rVV10. Those on a lattice site were off by 0.70 eV (50%) and 0.75 eV (79%), against measurements that we had marked beforehand as weak.", "In random samples, the differences between a case's states and tops moved by a mean 0.01 eV (1% of their mean size) and at most 0.10 eV, in 174 cases, with two more k-points each way in rev-vdW-DF2. Lone atoms' formation energies then moved by a mean 0.01 eV (1% of their mean size) and at most 0.14 eV, in 171 cases. The Bader charges' grid wasn't tested.", "Our DFT code, a second code with its own datasets, differed on the energies between states and tops by a mean 0.02 eV (1% of their mean size) and at most 0.14 eV, in 122 cases, and in r²SCAN+rVV10 by a mean 0.02 eV (1% of their mean size) and at most 0.15 eV, in 122 cases. It didn't repeat the formation energies.", "On lattice sites, a larger slab moved those differences in rev-vdW-DF2 by a mean 0.11 eV (13% of their mean size) and at most 0.53 eV, in 18 cases, and the formation energies by a mean 0.09 eV (5% of their mean size) and at most 0.59 eV, in 20 cases.", "Between the atoms, a larger slab moved those differences in rev-vdW-DF2 by a mean 0.08 eV (4% of their mean size) and at most 0.37 eV, in 9 cases, and the formation energies by a mean 0.05 eV (4% of their mean size) and at most 0.20 eV, in 9 cases.", "With three times the starts, on the same potential, 1 of 119 states and 1 of 15 tops were new or over 0.05 eV lower."], "sites": [{"site_under_the_outermost_atoms_Å": 0.0, "the_guest_lies": "in the site", "formation_energy_eV": {"rev-vdW-DF2": -1.07, "RPBE": -0.65, "BEEF-vdW": -1.04, "r²SCAN+rVV10": -0.97, "range": "0.42 eV, 45% of their mean size", "signs": "agree"}, "energy_over_that_at_5.1_Å_eV": {"rev-vdW-DF2": -1.4, "RPBE": -1.44, "BEEF-vdW": -1.43, "r²SCAN+rVV10": -1.58, "range": "0.18 eV, 12% of their mean size", "signs": "agree"}, "in_rev-vdW-DF2": {"move_off_the_site_Å": 0.21, "height_over_the_clean_face's_outermost_atoms_Å": 0.21, "nearest_neighbours_Å": {"Pt": [2.57, 2.65, 2.66, 2.67], "Si": [2.85]}, "bader_charge_e": 0.21, "largest_move_of_a_film_atom_Å": 0.05, "it_and_its_neighbours_Å": "As 0.00 0.00 0.21; Pt -0.06 -2.29 -0.96; Pt -1.03 2.13 -0.98; Pt -2.26 -0.45 -1.13; Pt 2.21 -0.53 -1.20; Si 1.23 1.59 -1.81"}}, {"site_under_the_outermost_atoms_Å": 1.9, "the_guest_lies": "in the site", "formation_energy_eV": {"rev-vdW-DF2": 0.22, "RPBE": 0.69, "BEEF-vdW": 0.29, "r²SCAN+rVV10": 0.48, "range": "0.47 eV, 112% of their mean size", "signs": "agree"}, "energy_over_that_at_5.1_Å_eV": {"rev-vdW-DF2": -0.11, "RPBE": -0.1, "BEEF-vdW": -0.1, "r²SCAN+rVV10": -0.13, "range": "0.03 eV, 27% of their mean size", "signs": "agree"}, "in_rev-vdW-DF2": {"move_off_the_site_Å": 0.06, "height_over_the_clean_face's_outermost_atoms_Å": -1.85, "nearest_neighbours_Å": {"Pt": [2.51, 2.52, 2.54, 2.55, 2.7, 2.8], "Si": [2.86, 3.05]}, "bader_charge_e": 0.25, "largest_move_of_a_film_atom_Å": 0.15, "it_and_its_neighbours_Å": "As 0.00 0.00 -1.85; Pt 0.06 2.38 -1.05; Pt 0.95 -2.21 -1.10; Pt 2.29 0.54 -0.88; Pt -2.33 0.49 -0.95; Pt -0.47 -1.04 -4.29; Pt 0.91 1.56 -3.99; Si -1.34 -1.63 0.08; Si -2.74 -0.58 -3.04"}}, {"site_under_the_outermost_atoms_Å": 3.1, "the_guest_lies": "in the site", "formation_energy_eV": {"rev-vdW-DF2": 0.45, "RPBE": 0.91, "BEEF-vdW": 0.51, "r²SCAN+rVV10": 0.76, "range": "0.46 eV, 70% of their mean size", "signs": "agree"}, "energy_over_that_at_5.1_Å_eV": {"rev-vdW-DF2": 0.12, "RPBE": 0.12, "BEEF-vdW": 0.12, "r²SCAN+rVV10": 0.15, "range": "0.03 eV, 24% of their mean size", "signs": "agree"}, "in_rev-vdW-DF2": {"move_off_the_site_Å": 0.07, "height_over_the_clean_face's_outermost_atoms_Å": -2.99, "nearest_neighbours_Å": {"Pt": [2.5, 2.54, 2.58, 2.63, 2.65, 2.66], "Si": [2.97, 2.99]}, "bader_charge_e": 0.37, "largest_move_of_a_film_atom_Å": 0.21, "it_and_its_neighbours_Å": "As 0.00 0.00 -2.99; Pt -0.94 -0.65 -0.77; Pt 2.30 0.43 -3.98; Pt -2.33 0.46 -4.02; Pt 0.02 2.35 -4.17; Pt 1.34 1.12 -1.00; Pt 0.89 -2.21 -4.17; Si -1.35 -1.64 -5.06; Si 0.02 -2.75 -1.82"}}, {"site_under_the_outermost_atoms_Å": 5.1, "the_guest_lies": "in the site", "formation_energy_eV": {"rev-vdW-DF2": 0.33, "RPBE": 0.79, "BEEF-vdW": 0.39, "r²SCAN+rVV10": 0.61, "range": "0.46 eV, 87% of their mean size", "signs": "agree"}, "in_rev-vdW-DF2": {"move_off_the_site_Å": 0.04, "height_over_the_clean_face's_outermost_atoms_Å": -5.05, "nearest_neighbours_Å": {"Pt": [2.54, 2.55, 2.57, 2.58, 2.66, 2.72], "Si": [2.97, 2.99]}, "bader_charge_e": 0.29, "largest_move_of_a_film_atom_Å": 0.13, "it_and_its_neighbours_Å": "As 0.00 0.00 -5.05; Pt -2.29 -0.45 -4.06; Pt 2.29 -0.53 -4.08; Pt 0.82 0.72 -7.38; Pt -0.92 2.14 -3.95; Pt 0.01 -2.39 -3.89; Pt -1.46 -1.17 -7.02; Si 1.35 1.66 -3.00; Si -0.10 2.78 -6.15"}}], "doubts": ["Some of these results are doubtful; see the notes after them."], "notes_on_the_results": {"doubts": ["The state at 1.9 Å isn't the lowest that was found. A structure with the guest over 2.4 Å from the site lies 0.17 eV lower, in rev-vdW-DF2 on the structures' mesh, and such structures weren't sought for themselves."]}, "run_times": ["rev-vdW-DF2 single points on a crystal at several volumes in VASP, 2 runs (2 to 8 atoms): 395 to 790 s each on 16 vCPUs (AMD EPYC).", "RPBE single points on a crystal at several volumes in VASP, 2 runs (2 to 8 atoms): 23 to 208 s each on 16 vCPUs (AMD EPYC).", "BEEF-vdW single points on a crystal at several volumes in VASP, 2 runs (2 to 8 atoms): 395 to 862 s each on 16 vCPUs (AMD EPYC).", "r²SCAN+rVV10 single points on a crystal at several volumes in VASP, 2 runs (2 to 8 atoms): 367 to 845 s each on 16 vCPUs (AMD EPYC).", "a search with the learned potential PET-MAD, 5 runs (64 atoms): 56 to 120 s each on 16 vCPUs (AMD EPYC).", "rev-vdW-DF2 relaxation of a slab in VASP, with the learned potential PET-MAD choosing the steps, 7 runs (64 atoms): 583 to 879 s each on 16 vCPUs (AMD EPYC, Intel Xeon).", "rev-vdW-DF2 single point on a slab in VASP, with Bader's charges by critic2, 5 runs (64 atoms): 338 to 683 s each on 16 vCPUs (AMD EPYC).", "RPBE, BEEF-vdW and r²SCAN+rVV10 single points on a slab in VASP, 5 runs (64 atoms): 1,606 to 3,322 s each on 16 vCPUs (AMD EPYC, Intel Xeon).", "rev-vdW-DF2 test for spin in VASP, 5 runs (64 atoms): 1,245 to 9,012 s each on 16 vCPUs (AMD EPYC, Intel Xeon).", "rev-vdW-DF2 relaxation of a molecule, and its single points in four functionals, in VASP, 2 runs (2 to 4 atoms): 132 to 254 s each on 16 vCPUs (AMD EPYC)."]}